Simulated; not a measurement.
{"formula": "Ba2Au3Ge", "space_group": "Pmm2", "property": "Bader charges", "method": {"name": "r²SCAN, with Bader's analysis of the density", "program": "our DFT code", "known_error": "In our tests on over 100 crystals, our DFT code's and VASP's mean charges of an element differed by 0.01 e in the median, and by about 0.3 e at most, in perchlorates, where our DFT code's match a calculation with all the electrons."}, "notes": ["Sites are numbered by element in the order of the structure's list, and are given only where an element's atoms differ by 0.05 e or more.", "A Bader charge is not an oxidation state: in a salt it's usually smaller, and in an alloy it also counts how the atoms share the space.", "Our own script averages the atoms' charges, and gives any maximum of the density on a bond between two like atoms of a non-metal or metalloid to those atoms.", "Electrons between the atoms, as in an electride, count as an atom's unless the density has a maximum there.", "The values leave out spin–orbit coupling."], "structure": {"cell": {"a": 4.442, "b": 4.698, "c": 8.107}, "sites": [["Ba", "1a", 0, 0, 0], ["Ba", "1b", 0, 0.5, 0.4883], ["Au", "1c", 0.5, 0, 0.3318], ["Au", "1c", 0.5, 0, 0.6848], ["Au", "1d", 0.5, 0.5, 0.1352], ["Ge", "1d", 0.5, 0.5, 0.81]], "relaxed_in": "r²SCAN", "starting_structure": "a calculated one from the Alexandria database"}, "values": {"mean_charges_e": {"Ba": 1.35, "Au": -0.79, "Ge": -0.35}, "charges_of_unlike_sites_e": {"Au1": -0.73, "Au2": -0.84, "Au3": -0.8}, "mean_basin_volumes_Å3": {"Ba": 26.7, "Au": 30.1, "Ge": 25.6}}, "ground_state": {"method": "r²SCAN", "program": "our DFT code", "energy_above_hull_meV_per_atom": 46, "magnetic_order": "none"}, "run_times": {"this_property": ["Our DFT code, r²SCAN single point with Bader charges (6 atoms, 540 k-points): 37 s on 4 vCPUs (AMD EPYC)."]}}